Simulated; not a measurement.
{"formula": "CaLa3Pt3", "space_group": "R-3", "property": "orbital make-up of the electronic states", "method": {"name": "r²SCAN, with Löwdin's projections of the states", "program": "our DFT code", "known_error": "In our tests on 61 crystals, our DFT code and VASP agreed within 0.05 eV on a centre and 1 point on a share nine times in ten, but another choice of orbitals often changes a share by 10 to 60% of itself, and typically moves a centre by 0.1 eV, or by 0.3 for an early metal's d and 0.7 for a metal's p."}, "notes": ["Our DFT code projects the states on free atoms' orbitals, made orthogonal by Löwdin's method, and our own script averages over energy, so counts and shares are approximate.", "A shell's centre is the mean energy of the middle 80% of its filled states, over all its element's atoms, and its marks are the means around their 10% and 90% points. Its count includes its share of the bonds, so a formally empty shell has one too.", "Energies are from the Fermi level, and states are counted down to −12 eV, or −17 for La 5d. A shell may have gaps between its marks, so its centre is a mean and needn't be a level. Weight in a distant band can pull a mark far out, and the centre too.", "Densities of states are of both spins, and are converged to about 5%, except beside narrow peaks and in dips. Those at the Fermi level are averaged over about 0.1 eV, so beside a steep edge they take in its tail.", "The rest of the states lies in shells that aren't named, such as most elements' outer s, or in no orbital, as between the atoms. Most metals' empty p shells aren't projected on, so their neighbours' counts and shares take in part of that weight.", "The empty d shell of Ca is projected on for the shares, and not for the counts.", "The d shells of Ca and La are wide enough to take in part of the neighbours' states, so their weight in the filled states and at the Fermi level can be too high.", "The f shell of La is empty in the free atom, so its count is mixed in from other states, and its weight in the filled states and at the Fermi level depends much on the projection.", "These states are calculated without spin–orbit coupling, which would split Pt 5d."], "values": {"filled_shells": {"La 5d": {"electrons_per_atom": 2.1, "centre_eV": -2.43, "lower_mark_eV": -4.4, "upper_mark_eV": -0.2}, "La 4f": {"electrons_per_atom": 0.2, "centre_eV": -2.66, "lower_mark_eV": -3.9, "upper_mark_eV": -0.3}, "Pt 5d": {"electrons_per_atom": 9.0, "centre_eV": -3.48, "lower_mark_eV": -4.1, "upper_mark_eV": -2.9}}, "states_at_the_fermi_level_per_eV_per_atom": 0.71, "mean_states_per_eV_per_atom_in_ranges_from_the_fermi_level": {"−1.5 to 0 eV": 0.47, "−0.3 to 0 eV": 0.61, "0 to 0.3 eV": 0.8, "0 to 1.5 eV": 0.96}, "shares_at_the_fermi_level_percent": {"La 5d": 57, "Ca 3d": 7, "Pt 5d": 6, "La 4f": 5, "the rest": 24}, "states_at_the_fermi_level_per_eV_per_atom_of_its_element": {"Ca 3d": 0.37, "La 5d": 0.95, "La 4f": 0.087, "Pt 5d": 0.092}}, "structure": {"cell": {"a": 8.94, "c": 17.35}, "sites": [["Ca", "6c", 0, 0, 0.1741], ["La", "18f", 0.0172, 0.2882, 0.5979], ["Pt", "18f", 0.0085, 0.3779, 0.432]], "relaxed_in": "r²SCAN", "starting_structure": "a calculated one from the Alexandria database"}, "ground_state": {"method": "r²SCAN", "program": "our DFT code", "energy_above_hull_meV_per_atom": 41, "magnetic_order": "none"}, "notes_on_the_results": {"notes": ["Within 1.5 eV of the Fermi level the density of states, per eV and atom and averaged over about 0.1 eV, is highest (1.18) at +1.05 eV. Within 1.5 eV of the Fermi level it is lowest (0.085) at the lower end of that range."]}, "run_times": {"this_property": ["Our DFT code, r²SCAN single point with density of states, 2 runs (14 atoms, 5×5×5 k-mesh, 10×10×10 k-mesh for the density of states): 48 to 67 s each on 16 vCPUs.", "Of these, the runs added for the analysis of the shells (methods run: r²SCAN) used 13 vCPU-minutes.", "Of these, the runs added for the analysis of the Fermi level (methods run: r²SCAN) used 18 vCPU-minutes.", "A calculation may also rest on runs that weren't added for it."]}}